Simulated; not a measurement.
{"formula": "BaBSe3", "space_group": "P2_1/c", "property": "relaxed structure and formation energy", "method": {"name": "r²SCAN+rVV10", "program": "dft"}, "notes": ["A learned potential took the relaxation's first steps, and DFT finished it. No distortion of lower symmetry was looked for, except any that an order of spins or orbitals brings, so the crystal may be unstable against one.", "The hull is built from a list of measured and predicted phases of these elements, in the same method. Most of those were relaxed by a learned potential and then loosely by DFT, which in a few left the potential's cell as it was.", "A label such as Se1 counts that element's sites, in the structure's order.", "The formation energy is relative to bcc Ba, α-rhombohedral B and trigonal Se.", "Our list of phases has no other structure of this formula, so none was compared.", "The gap in r²SCAN+rVV10 is typically 20 to 30% too narrow, by our tests."], "structure": {"cell": {"a": 8.208, "b": 6.921, "c": 12.024, "beta": 127.72}, "sites": [["Ba", "4e", 0.2249, 0.2126, 0.1441], ["B", "4e", 0.3131, 0.7169, 0.491], ["Se", "4e", 0.1463, 0.5212, 0.3539], ["Se", "4e", 0.2637, 0.7, 0.123], ["Se", "4e", 0.4386, 0.1655, 0.4836]], "relaxed_in": "r²SCAN+rVV10", "before_relaxation": {"source": "a calculated one from the Alexandria database", "space_group": "P2_1/c", "cell": {"a": 8.206, "b": 7.092, "c": 12.356, "beta": 126.79}, "sites": [["Ba", "4e", 0.2268, 0.2083, 0.1434], ["B", "4e", 0.3216, 0.7204, 0.5002], ["Se", "4e", 0.1633, 0.5221, 0.371], ["Se", "4e", 0.2611, 0.6942, 0.1236], ["Se", "4e", 0.4317, 0.1634, 0.4771]]}}, "values": {"formation_energy_eV_per_atom": -1.056, "energy_above_hull_meV_per_atom": 59, "cohesive_energy_eV_per_atom": 4.38, "band_gap_eV": 1.53, "gap_is_direct": false, "least_direct_gap_eV": 1.62, "density_g_per_cm3": 4.73, "volume_Å3_per_atom": 27.02, "magnetic_order": "none", "dimensions_of_bonding": 3, "is_polar": false, "nearest_neighbours_Å": {"B–Se": 1.91, "Ba–Se": 3.32}, "neighbours": {"Ba": "9 Se at 3.32 to 3.65 Å", "B": "3 Se (1 at 1.91, 1 at 1.95 and 1 at 2.04 Å)", "Se1": "1 B at 1.91 Å and 3 Ba (1 at 3.34, 1 at 3.53 and 1 at 3.65 Å)", "Se2": "1 B at 1.95 Å and 4 Ba at 3.32 to 3.58 Å", "Se3": "1 B at 2.04 Å, 1 Se at 2.44 Å (B–Se–Se 94°) and 2 Ba at 3.33 and 3.41 Å"}, "shortest_distances_of_other_pairs_Å": {"Ba–B": 3.66}, "lowest_mixture_of_other_formulas": [{"formula": "Ba7B4Se13", "space_group": "C2/c", "share_of_atoms": 0.48, "formation_energy_eV_per_atom": -1.538, "structure_is_from": "the Materials Project"}, {"formula": "Ba2B4Se13", "space_group": "P2_1/c", "share_of_atoms": 0.38, "formation_energy_eV_per_atom": -0.67, "structure_is_from": "the Materials Project"}, {"formula": "BaB2Se4", "space_group": "Cc", "share_of_atoms": 0.14, "formation_energy_eV_per_atom": -0.868, "structure_is_by_analogy": true}], "energy_above_that_mixture_meV_per_atom": 59}, "notes_on_the_results": {"notes": ["Through its 9 Se, Ba shares a face with 1 Ba, edges with 5 Ba and 3 B, and corners with 6 Ba and 3 B. Through its 3 Se, B shares edges with 3 Ba, and corners with 3 Ba.", "No moments survive from a start with parallel spins.", "The band gap is indirect, from Γ to the zone-boundary point k = (0.5, 0, 0). The least direct gap lies at Γ. Here k is in the reciprocal axes of the conventional cell."], "on_the_method": {"known_error": "On compounds with a large volume per atom in our tests, it missed measured formation enthalpies by 0.06 eV per atom and volumes by 1.7% on average. Its competing phases and elements may have used any of our builds. Put on one zero, their energies agreed within 0.13 meV per atom in nine of ten, but about one magnetic run in fifty ended in another state."}}, "run_times": {"relaxation_and_ground_state": ["The learned potential PET-MAD, first guess at the structure, which DFT may not use (20 atoms): 20 s on 4 vCPUs (Intel Xeon).", "r²SCAN+rVV10 single point, 2 runs (20 atoms): 9 s (72 k-points) and 12 s (24 k-points, spin-polarised) on 16 vCPUs (AMD EPYC).", "r²SCAN+rVV10 relaxation (20 atoms, 24 k-points, 10 steps): 19 s on 16 vCPUs (AMD EPYC).", "r²SCAN+rVV10 single point with band energies, 3 runs (20 atoms, 24 k-points): from 15 s (bands at 37 k-points) to 19 s (bands at 69 k-points) on 16 vCPUs (AMD EPYC), summing to 52 s.", "Together these used 26 vCPU-minutes."]}}